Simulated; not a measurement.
{"formula": "Ca2Rh5Ge4", "space_group": "Fmmm", "property": "electric field gradients and quadrupole couplings", "method": {"name": "r²SCAN", "program": "dft", "known_error": "In our tests on 74 crystals, 83 quadrupole couplings of various elements lay typically 10% from the measured ones, and within 25% four times in five, though small ones can be far off."}, "notes": ["The gradients are for atoms at rest. Vzz is the tensor's principal value of largest size. A coupling is the size of eQVzz/h, for the isotope's tabulated quadrupole moment Q (Stone, IAEA, INDC(NDS)-0833, 2021). A site's number counts its element's sites in the structure's order."], "caution": "Some of these results are doubtful; see the notes after them.", "values": {"sites": {"Ca": {"Vzz_1e21_V_per_m2": 1.47, "asymmetry": 0.77, "Vzz_axis": "along c (towards a neighbouring Ca)", "isotope": "43Ca", "quadrupole_coupling_size_MHz": 1.45, "highest_NQR_line_MHz": 0.291}, "Rh1": {"Vzz_1e21_V_per_m2": -2.95, "asymmetry": 0.82}, "Rh2": {"Vzz_1e21_V_per_m2": 5.59, "asymmetry": 0.16}, "Rh3": {"Vzz_1e21_V_per_m2": -4.65, "asymmetry": 0.17}, "Ge": {"Vzz_1e21_V_per_m2": -11.8, "asymmetry": 0.76, "isotope": "73Ge", "quadrupole_coupling_size_MHz": 56.0, "highest_NQR_line_MHz": 8.89}}}, "structure": {"cell": {"a": 5.694, "b": 9.779, "c": 14.312}, "sites": [["Ca", "8i", 0, 0, 0.3751], ["Rh", "4a", 0, 0, 0], ["Rh", "8e", 0.25, 0.25, 0], ["Rh", "8f", 0.25, 0.25, 0.25], ["Ge", "16m", 0, 0.1593, 0.1294]], "relaxed_in": "r²SCAN", "starting_structure": "a calculated one from the Alexandria database"}, "ground_state": {"method": "r²SCAN", "program": "dft", "energy_above_hull_meV_per_atom": 64, "magnetic_order": "none"}, "notes_on_the_results": {"notes": ["At Rh1, Rh2, Rh3 and Ge, a coarser mesh of k-points may change the gradient by up to a quarter, or by 0.04 × 10²¹ V/m² where it is small.", "Where the asymmetry is near 1, Vzz's sign and axis say little."]}, "run_times": {"this_property": ["r²SCAN single point with electric field gradients (11 atoms, 980 k-points): 15 s on 16 vCPUs (AMD EPYC).", "r²SCAN single point with electric field gradients (11 atoms, 448 k-points): 16 s on 4 vCPUs (AMD EPYC).", "Together these used 5.1 vCPU-minutes."]}}